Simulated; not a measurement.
{"formula": "NaHgBrF2", "space_group": "P2_1/m", "property": "effective masses", "method": {"name": "r²SCAN+rVV10 without spin–orbit coupling or phonons, as the bare bands' conductivity masses, averaged over each edge's carriers at 300 K", "program": "The DFT code and BoltzTraP2 26.3.1", "known_error": "We have no test on bands as narrow as its holes', whose masses depend strongly on the functional, and whose real carriers often hop as small polarons, while in our tests the electrons' masses of 12 semiconductors were 8% off HSE06's."}, "notes": ["A carrier's mass is the harmonic mean over directions.", "The distance to the next band is the least at one k-point, among the states within 0.1 eV of the edge.", "Spin–orbit coupling on its heavy atoms can change the masses markedly.", "Coordinates of k are in the reciprocal axes of the conventional cell.", "The remaining notes are on the crystal's structure and ground state.", "The gap of a halide in r²SCAN+rVV10 is typically 25 to 35% too narrow, by our tests."], "structure": {"cell": {"a": 6.195, "b": 4.261, "c": 7.569, "beta": 105.02}, "sites": [["Na", "2e", 0.1555, 0.25, 0.4196], ["Hg", "2e", 0.1964, 0.25, 0.9097], ["Br", "2e", 0.5259, 0.25, 0.7748], ["F", "2e", 0.0052, 0.25, 0.1151], ["F", "2e", 0.9446, 0.25, 0.6185]], "relaxed_in": "r²SCAN+rVV10", "starting_structure": "a calculated one from the Alexandria database"}, "values": {"electron_mass_mₑ": 0.49, "electron_masses_by_direction_mₑ": {"at 12° from a": 0.36, "along b": 0.55, "at 12° from the normal to the ab plane": 0.62}, "electron_density_of_states_mass_mₑ": 0.49, "effective_density_of_conduction_states_at_300_K_per_cm3": 8.5e+18, "conduction_bottom_at": "Γ", "distance_to_the_next_conduction_band_eV": 1.56, "hole_mass_mₑ": 3.9, "hole_masses_by_direction_mₑ": {"at 7° from the normal to the bc plane": 2.2, "along b": 4.2, "at 7° from c": 13}, "hole_density_of_states_mass_mₑ": 5.5, "effective_density_of_valence_states_at_300_K_per_cm3": 3.2e+20, "valence_top_at": "zone-boundary point k = (0, 0, 0.5)", "distance_to_the_next_valence_band_eV": 0.06}, "ground_state": {"method": "r²SCAN+rVV10", "program": "dft", "energy_above_hull_meV_per_atom": 47, "magnetic_order": "none"}, "run_times": {"this_property": ["r²SCAN+rVV10 single point with band energies, 5 runs (10 atoms, 48 k-points): from 8 s (bands at 84 k-points) to 15 s (bands at 289 k-points) on 16 vCPUs (Intel Xeon), summing to 56 s.", "r²SCAN+rVV10 single point with band energies (10 atoms, 48 k-points, bands at 1 k-point): 10 s on 4 vCPUs (Intel Xeon).", "BoltzTraP2, band interpolation and Boltzmann transport (10 atoms, 5 bands, 595 irreducible k-points): 7 s on 4 vCPUs (AMD EPYC).", "Together these used 16 vCPU-minutes."]}}